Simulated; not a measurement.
{"formula": "C18H18N4O10S2", "space_group": "P-1", "property": "electric field gradients and quadrupole couplings", "method": {"name": "r²SCAN+rVV10", "program": "dft", "known_error": "In our tests on 74 crystals, 83 quadrupole couplings of various elements lay typically 10% from the measured ones, and within 25% four times in five, though small ones can be far off."}, "notes": ["The gradients are for atoms at rest. Vzz is the tensor's principal value of largest size. A coupling is the size of eQVzz/h, for the isotope's tabulated quadrupole moment Q (Stone, IAEA, INDC(NDS)-0833, 2021). A site's number counts its element's sites in the structure's order.", "Our tests had no ²H, and no ¹⁴N in a molecule. Where water or a CH₃, NH₃ or NH₄ group turns, a measured coupling is an average, and can be far smaller.", "The remaining notes are on the crystal's structure and ground state.", "In a crystal of molecules, the gap in r²SCAN+rVV10 was typically 35 to 45% narrower than by G₀W₀ in our tests."], "caution": "Some of these results are doubtful; see the notes after them.", "structure": {"cell": {"a": 5.381, "b": 9.076, "c": 10.466, "alpha": 96.99, "beta": 95.39, "gamma": 100.74}, "sites": [["C", "2i", 0.001, 0.3549, 0.0226], ["C", "2i", 0.1826, 0.5721, 0.9303], ["C", "2i", 0.1835, 0.4245, 0.9525], ["C", "2i", 0.2749, 0.6845, 0.4437], ["C", "2i", 0.2784, 0.1154, 0.5846], ["C", "2i", 0.2813, 0.7666, 0.3405], ["C", "2i", 0.2835, 0.1955, 0.4799], ["C", "2i", 0.4919, 0.7064, 0.5322], ["C", "2i", 0.4961, 0.1328, 0.6724], ["H", "2i", -0.1033, 0.1736, 0.1233], ["H", "2i", 0.1772, 0.1792, 0.0675], ["H", "2i", 0.1043, 0.6059, 0.4557], ["H", "2i", 0.107, 0.0389, 0.5992], ["H", "2i", 0.0889, 0.8768, 1.0352], ["H", "2i", 0.1132, 0.7534, 0.2714], ["H", "2i", 0.1193, 0.1841, 0.4084], ["H", "2i", 0.324, 0.6293, 0.8765], ["H", "2i", 0.3243, 0.3647, 0.9158], ["O", "2i", 0.2475, 0.9963, 0.1704], ["O", "2i", 0.2909, 0.5261, 0.6456], ["O", "2i", 0.3058, 0.886, 0.7606], ["O", "2i", 0.3287, 0.3544, 0.2768], ["O", "2i", 0.4174, 0.1217, 0.9125], ["N", "2i", -0.0017, 0.1999, 0.0466], ["N", "2i", 0.4841, 0.6207, 0.6415], ["S", "2i", 0.4902, 0.0273, 0.8051]], "relaxed_in": "r²SCAN+rVV10", "starting_structure": "a measured one from the Crystallography Open Database"}, "values": {"sites": {"C1": {"Vzz_1e21_V_per_m2": -3.16, "asymmetry": 0.5}, "C2": {"Vzz_1e21_V_per_m2": 2.85, "asymmetry": 0.13}, "C3": {"Vzz_1e21_V_per_m2": 2.8, "asymmetry": 0.19}, "C4": {"Vzz_1e21_V_per_m2": 3.36, "asymmetry": 0.25}, "C5": {"Vzz_1e21_V_per_m2": 2.93, "asymmetry": 0.15}, "C6": {"Vzz_1e21_V_per_m2": 3.05, "asymmetry": 0.17}, "C7": {"Vzz_1e21_V_per_m2": 3.27, "asymmetry": 0.22}, "C8": {"Vzz_1e21_V_per_m2": -3.12, "asymmetry": 0.61}, "C9": {"Vzz_1e21_V_per_m2": 2.33, "asymmetry": 0.97}, "H1": {"Vzz_1e21_V_per_m2": 2.48, "asymmetry": 0.06, "isotope": "2H", "quadrupole_coupling_size_MHz": 0.171, "highest_NQR_line_MHz": 0.131}, "H2": {"Vzz_1e21_V_per_m2": 3.13, "asymmetry": 0.06, "isotope": "2H", "quadrupole_coupling_size_MHz": 0.216, "highest_NQR_line_MHz": 0.165}, "H3": {"Vzz_1e21_V_per_m2": 2.84, "asymmetry": 0.04, "isotope": "2H", "quadrupole_coupling_size_MHz": 0.196, "highest_NQR_line_MHz": 0.149}, "H4": {"Vzz_1e21_V_per_m2": 2.89, "asymmetry": 0.06, "isotope": "2H", "quadrupole_coupling_size_MHz": 0.2, "highest_NQR_line_MHz": 0.153}, "H5": {"Vzz_1e21_V_per_m2": 2.31, "asymmetry": 0.06, "isotope": "2H", "quadrupole_coupling_size_MHz": 0.16, "highest_NQR_line_MHz": 0.122}, "H6": {"Vzz_1e21_V_per_m2": 2.86, "asymmetry": 0.06, "isotope": "2H", "quadrupole_coupling_size_MHz": 0.198, "highest_NQR_line_MHz": 0.151}, "H7": {"Vzz_1e21_V_per_m2": 2.78, "asymmetry": 0.05, "isotope": "2H", "quadrupole_coupling_size_MHz": 0.192, "highest_NQR_line_MHz": 0.147}, "H8": {"Vzz_1e21_V_per_m2": 2.87, "asymmetry": 0.07, "isotope": "2H", "quadrupole_coupling_size_MHz": 0.198, "highest_NQR_line_MHz": 0.152}, "H9": {"Vzz_1e21_V_per_m2": 2.79, "asymmetry": 0.06, "isotope": "2H", "quadrupole_coupling_size_MHz": 0.193, "highest_NQR_line_MHz": 0.147}, "O1": {"Vzz_1e21_V_per_m2": 12.1, "asymmetry": 0.03, "isotope": "17O", "quadrupole_coupling_size_MHz": 7.52, "highest_NQR_line_MHz": 2.26}, "O2": {"Vzz_1e21_V_per_m2": -22.2, "asymmetry": 0.65, "isotope": "17O", "quadrupole_coupling_size_MHz": 13.8, "highest_NQR_line_MHz": 3.86}, "O3": {"Vzz_1e21_V_per_m2": 12.3, "asymmetry": 0.17, "isotope": "17O", "quadrupole_coupling_size_MHz": 7.58, "highest_NQR_line_MHz": 2.26}, "O4": {"Vzz_1e21_V_per_m2": -22.3, "asymmetry": 0.65, "isotope": "17O", "quadrupole_coupling_size_MHz": 13.8, "highest_NQR_line_MHz": 3.87}, "O5": {"Vzz_1e21_V_per_m2": 12.0, "asymmetry": 0.14, "isotope": "17O", "quadrupole_coupling_size_MHz": 7.45, "highest_NQR_line_MHz": 2.23}, "N1": {"Vzz_1e21_V_per_m2": 2.68, "asymmetry": 0.36, "Vzz_axis": "towards a neighbouring C", "isotope": "14N", "quadrupole_coupling_size_MHz": 1.32, "highest_NQR_line_MHz": 1.11}, "N2": {"Vzz_1e21_V_per_m2": -2.48, "asymmetry": 0.08, "Vzz_axis": "at 62° to its shortest bond (to O)", "isotope": "14N", "quadrupole_coupling_size_MHz": 1.22, "highest_NQR_line_MHz": 0.941}, "S": {"Vzz_1e21_V_per_m2": 0.47, "asymmetry": 0.67, "isotope": "33S", "quadrupole_coupling_size_MHz": 0.789, "highest_NQR_line_MHz": 0.423}}}, "ground_state": {"method": "r²SCAN+rVV10", "program": "dft", "energy_above_hull_meV_per_atom": 325, "magnetic_order": "none"}, "notes_on_the_results": {"notes": ["By Löwdin's projections, N1's p orbital along the axis of Vzz holds 1.26 electrons, and the two across it 1.42 each on average; N2's p orbital along the axis of Vzz holds 1.13 electrons, and the two across it 1.06 each on average. These counts move charge from anions to cations, so they compare only between sites with like neighbours, and to about 0.03 electron. In our tests an imbalance of under 0.2 electron followed the gradient poorly.", "Where the asymmetry is near 1, Vzz's sign and axis say little.", "The remaining notes are on the crystal's structure and ground state.", "Its volume ends 5% smaller than in the measured structure from which it began. The calculation leaves out thermal and zero-point expansion."]}, "run_times": {"this_property": ["r²SCAN+rVV10 single point with electric field gradients (52 atoms, 84 k-points): 23 s on 16 vCPUs (Intel Xeon).", "r²SCAN+rVV10 single point (52 atoms, 84 k-points): 44 s on 16 vCPUs (Intel Xeon).", "Together these used 18 vCPU-minutes."]}}